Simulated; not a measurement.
{"formula": "Sr2InGaO5", "space_group": "Cmc2_1", "property": "phonon spectrum", "method": {"name": "harmonic phonons by finite displacements in r²SCAN", "program": "The DFT code for the forces and phonopy 4.13 for the interpolation, with our own scripts for the force constants and sums", "known_error": "In our tests of r²SCAN on insulators without moments, the highest optical frequency at Γ, without any longitudinal shift, was typically 1.3% from the measured one (91 crystals) and the entropy at 298 K 1.2% (62), with nine in ten within about 6 and 4%, but one soft polar mode was 30% too low."}, "notes": ["The force constants are from frozen waves at 6 distinct wavevectors, on a superlattice that is at least 6 Å across.", "The LO–TO splitting is from Born charges and ε∞ found by perturbation theory with r²SCAN.", "The optical frequencies at Γ are without the shift of the longitudinal modes.", "On a superlattice under 10 Å across the displacements may be off by 5% or more, since it has few of the long waves on which they rest.", "The sums over the modes are given whether or not the crystal survives to each temperature, and leave out anharmonicity and thermal expansion.", "An instability between the calculated wavevectors could be missed, as could a weak one to a uniform strain.", "The Debye temperature is that of a Debye spectrum with the same mean frequency, and can lie far from the usual one, which rests on the sound waves.", "The dispersion's lines are in the reciprocal axes of the conventional cell, and run from Γ up to the wave that doubles the primitive cell. A point with * is interpolated, which is least sure for the lowest branches, and can make a real mode imaginary. At ζ = 0 the longitudinal modes have their shift for that direction. On a superlattice under 10 Å across, a low mode with * can be off by half or more, as one was in our test of HfVGe.", "Wavevectors q are in the reciprocal axes of the conventional cell. After ≡ comes the shortest equivalent one.", "The remaining notes are on the crystal's structure and ground state.", "The gap in r²SCAN is typically 20 to 30% too narrow, by our tests."], "structure": {"cell": {"a": 3.286, "b": 14.198, "c": 10.529}, "sites": [["Sr", "4a", 0, 0.1184, 0], ["Sr", "4a", 0, 0.1324, 0.4251], ["In", "4a", 0, 0.2177, 0.7047], ["Ga", "4a", 0, 0.4948, 0.2376], ["O", "4a", 0, 0.0539, 0.6758], ["O", "4a", 0, 0.2868, 0.0685], ["O", "4a", 0, 0.2955, 0.3385], ["O", "4a", 0, 0.3764, 0.6962], ["O", "4a", 0, 0.5002, 0.9121]], "relaxed_in": "r²SCAN", "starting_structure": "a calculated one from the Alexandria database"}, "values": {"has_imaginary_modes": false, "highest_frequency_cm-1": 671, "optical_frequencies_at_gamma_cm-1": [64, 79, 88, 100, 102, 106, 113, 114, 114, 130, 136, 138, 141, 145, 150, 163, 189, 191, 205, 219, 219, 221, 229, 232, 240, 295, 295, 298, 312, 317, 320, 325, 327, 349, 358, 364, 380, 394, 431, 455, 473, 477, 496, 510, 525, 561, 561, 587, 611, 636, 659], "highest_longitudinal_frequency_at_gamma_cm-1": 668, "frequencies_at_zone_boundary_cm-1": {"q = (0, 0, 1/2)": [46, 46, 46, 46, 75, 75, 98, 98, 103, 103, 114, 114, 129, 129, 142, 142, 154, 154, 183, 183, 203, 203, 220, 220, 229, 229, 238, 238, 298, 298, 306, 306, 318, 318, 324, 324, 360, 360, 388, 388, 436, 436, 462, 462, 503, 503, 519, 519, 561, 561, 614, 614, 656, 656], "q = (1, 0, 0) ≡ (0, 1, 0)": [49, 68, 77, 81, 88, 88, 94, 98, 108, 113, 113, 119, 129, 134, 137, 138, 144, 165, 176, 181, 186, 186, 204, 213, 220, 220, 241, 256, 295, 297, 298, 315, 315, 323, 350, 350, 357, 380, 387, 394, 401, 422, 443, 465, 508, 514, 536, 540, 561, 561, 591, 619, 654, 671], "q = (1, 0, 1/2) ≡ (0, 1, 1/2)": [68, 68, 76, 76, 77, 77, 87, 87, 113, 113, 119, 119, 141, 141, 146, 146, 152, 152, 172, 172, 184, 184, 207, 207, 220, 220, 249, 249, 299, 299, 308, 308, 316, 316, 347, 347, 370, 370, 388, 388, 416, 416, 452, 452, 511, 511, 537, 537, 561, 561, 606, 606, 663, 663], "q = (1/2, 1/2, 0)": [90, 94, 99, 103, 126, 126, 129, 132, 134, 139, 141, 155, 161, 164, 170, 177, 198, 205, 214, 219, 229, 230, 232, 248, 259, 268, 271, 271, 305, 307, 324, 328, 342, 345, 352, 371, 387, 389, 398, 410, 436, 448, 460, 464, 477, 479, 505, 506, 567, 571, 578, 590, 644, 652], "q = (1/2, 1/2, 1/2)": [92, 92, 102, 102, 125, 125, 133, 133, 137, 137, 145, 145, 164, 164, 174, 174, 198, 198, 221, 221, 227, 227, 240, 240, 264, 264, 272, 272, 307, 307, 326, 326, 345, 345, 360, 360, 389, 389, 405, 405, 438, 438, 460, 460, 484, 484, 504, 504, 569, 569, 584, 584, 648, 648]}, "dispersion_cm-1": {"(ζ, 0, 0)": {"ζ = 0": [0, 0, 0, 64, 79, 88, 100, 102, 108, 113, 114, 114, 130, 136, 138, 141, 148, 150, 163, 189, 191, 205, 219, 221, 229, 232, 235, 240, 295, 295, 298, 317, 318, 320, 327, 338, 349, 358, 364, 394, 431, 455, 473, 477, 488, 496, 510, 525, 561, 587, 611, 633, 636, 659], "ζ = 1/2*": [90, 96, 100, 101, 124, 127, 128, 132, 136, 138, 143, 153, 160, 164, 173, 176, 199, 204, 214, 222, 227, 229, 237, 246, 262, 267, 269, 271, 306, 306, 325, 326, 343, 344, 353, 370, 388, 391, 397, 408, 436, 448, 460, 464, 477, 478, 505, 506, 568, 571, 577, 590, 644, 652], "ζ = 1": [49, 68, 77, 81, 88, 88, 94, 98, 108, 113, 113, 119, 129, 134, 137, 138, 144, 165, 176, 181, 186, 186, 204, 213, 220, 220, 241, 256, 295, 297, 298, 315, 315, 323, 350, 350, 357, 380, 387, 394, 401, 422, 443, 465, 508, 514, 536, 540, 561, 561, 591, 619, 654, 671]}, "(0, ζ, 0)": {"ζ = 0": [0, 0, 0, 64, 79, 88, 100, 102, 106, 113, 114, 114, 130, 136, 138, 141, 145, 152, 163, 189, 201, 205, 219, 219, 221, 229, 232, 249, 295, 295, 312, 317, 319, 320, 325, 349, 353, 364, 380, 394, 431, 441, 455, 475, 477, 510, 522, 548, 561, 561, 587, 636, 641, 668], "ζ = 1/2*": [34, 39, 64, 74, 83, 92, 97, 98, 103, 106, 110, 115, 130, 137, 139, 144, 152, 155, 161, 183, 187, 208, 212, 219, 221, 222, 237, 251, 293, 296, 308, 313, 316, 324, 333, 349, 357, 374, 380, 394, 422, 430, 448, 466, 498, 510, 530, 546, 561, 561, 589, 625, 649, 670], "ζ = 1": [49, 68, 77, 81, 88, 88, 94, 98, 108, 113, 113, 119, 129, 134, 137, 138, 144, 165, 176, 181, 186, 186, 204, 213, 220, 220, 241, 256, 295, 297, 298, 315, 315, 323, 350, 350, 357, 380, 387, 394, 401, 422, 443, 465, 508, 514, 536, 540, 561, 561, 591, 619, 654, 671]}, "(0, 0, ζ)": {"ζ = 0": [0, 0, 0, 66, 79, 88, 100, 102, 106, 113, 114, 114, 130, 136, 141, 145, 150, 152, 163, 191, 198, 212, 219, 221, 229, 232, 232, 240, 295, 298, 299, 312, 317, 321, 325, 327, 358, 362, 380, 394, 431, 441, 455, 473, 496, 504, 516, 525, 561, 561, 611, 618, 651, 659], "ζ = 1/4*": [24, 24, 39, 61, 66, 96, 96, 97, 105, 114, 114, 114, 120, 134, 141, 144, 153, 153, 171, 193, 194, 210, 219, 221, 227, 232, 236, 239, 298, 298, 299, 311, 317, 321, 322, 326, 358, 361, 383, 393, 433, 439, 457, 469, 499, 504, 516, 523, 561, 561, 612, 617, 653, 658], "ζ = 1/2": [46, 46, 46, 46, 75, 75, 98, 98, 103, 103, 114, 114, 129, 129, 142, 142, 154, 154, 183, 183, 203, 203, 220, 220, 229, 229, 238, 238, 298, 298, 306, 306, 318, 318, 324, 324, 360, 360, 388, 388, 436, 436, 462, 462, 503, 503, 519, 519, 561, 561, 614, 614, 656, 656]}}, "density_of_states": {"bin_width_cm-1": 40, "percent_of_modes": [0, 3, 10, 14, 10, 10, 6, 5, 9, 7, 5, 5, 6, 1, 6, 1, 4]}, "mean_frequency_cm-1": 299, "mean_frequency_by_element_cm-1": {"Sr": 150, "In": 170, "Ga": 242, "O": 395}, "debye_temperature_of_the_mean_frequency_K": 573, "widest_gap_cm-1": 13, "branch_groups": [{"branches": 48, "range_cm-1": [0, 548], "kinetic_energy_percent": {"O": 51, "Sr": 25, "In": 12, "Ga": 11}}, {"branches": 6, "range_cm-1": [561, 671], "kinetic_energy_percent": {"O": 90}}], "zero_point_energy_meV_per_atom": 55.6, "vibrational_free_energy_meV_per_atom": {"50 K": 55, "100 K": 53, "200 K": 42, "298 K": 23, "600 K": -75, "1000 K": -261}, "vibrational_entropy_J_per_K_mol_atoms": {"50 K": 1.5, "100 K": 5.9, "200 K": 15.2, "298 K": 22.7, "600 K": 38.3, "1000 K": 50.6}, "isochoric_heat_capacity_J_per_K_mol_atoms": {"50 K": 3.6, "100 K": 9.6, "200 K": 17.0, "298 K": 20.5, "600 K": 23.6, "1000 K": 24.5}, "isochoric_specific_heat_at_298_K_J_per_g_K": 0.419, "mean_on_site_force_constant_N_per_m": {"Sr": 137, "In": 247, "Ga": 330, "O": 166}, "rms_displacement_along_one_axis_at_298_K_Å": {"Sr": 0.079, "In": 0.068, "Ga": 0.069, "O": 0.083}, "rms_displacement_along_one_axis_at_0_K_Å": {"Sr": 0.039, "In": 0.033, "Ga": 0.037, "O": 0.057}, "rms_displacement_by_axis_at_298_K_Å": {"Sr": {"a": 0.071, "b": 0.074, "c": 0.091}, "In": {"a": 0.059, "b": 0.074, "c": 0.07}, "Ga": {"a": 0.062, "b": 0.068, "c": 0.075}, "O": {"a": 0.079, "b": 0.081, "c": 0.089}}}, "ground_state": {"method": "r²SCAN", "program": "dft", "energy_above_hull_meV_per_atom": 21, "magnetic_order": "none"}, "notes_on_the_results": {"notes": ["The zone's boundary is listed only where a wave doubles the cell. The softest mode there has 41% of its kinetic energy on Sr, 30% on In, 17% on O and 12% on Ga, and moves the atoms mostly along b."]}, "run_times": {"this_property": ["r²SCAN single point (18 atoms, 80 k-points): 18 s on 4 vCPUs (Intel Xeon).", "r²SCAN single point, 144 runs: from 6 s (18 atoms, 80 k-points) to 40 s (36 atoms, 40 k-points) on 16 vCPUs, summing to 45 min.", "r²SCAN DFPT permittivity and Born charges with their ground state (18 atoms, 81 k-points, further k-points of its own for the field's response): 18 s on 16 vCPUs (AMD EPYC).", "phonopy, phonon spectrum and thermal properties from given force constants (18 atoms): 6 s on 4 vCPUs (AMD EPYC).", "phonopy, phonon density of states from given force constants (18 atoms): 3 s on 4 vCPUs (AMD EPYC).", "phonopy, phonon dispersion from given force constants (18 atoms): 2 s on 4 vCPUs (AMD EPYC).", "Together these used 12 vCPU-hours."]}}